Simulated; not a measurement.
{"formula": "TiFeIrAl", "space_group": "F-43m", "property": "Mössbauer parameters", "of": {"nucleus": "57Fe"}, "method": {"name": "r²SCAN", "program": "dft", "known_error": "In our tests its isomer shifts missed 37 measured ones by 0.07 mm/s on average, and its splittings were typically a quarter off, but far more in FeSi, FeP and FeSe and where d orbitals are nearly degenerate."}, "notes": ["The parameters are for atoms at rest. Velocities are for the γ ray of 14.41 keV.", "The isomer shift is against α-iron, at room temperature, from the density at the nucleus by a straight line that is fitted to the measured shifts of 37 sites.", "The values leave out spin–orbit coupling.", "The remaining notes are on the crystal's structure and ground state.", "In an intermetallic compound, boride, carbide or silicide of a transition metal, the gap in r²SCAN can be too wide as well as too narrow."], "values": {"sites": {"Fe": {"isomer_shift_mm_per_s": 0.26, "quadrupole_splitting_mm_per_s": 0}}}, "structure": {"cell": {"a": 5.946}, "sites": [["Ti", "4a", 0, 0, 0], ["Fe", "4c", 0.25, 0.25, 0.25], ["Ir", "4d", 0.75, 0.75, 0.75], ["Al", "4b", 0.5, 0.5, 0.5]], "relaxed_in": "r²SCAN", "starting_structure": "a calculated one from the Open Quantum Materials Database"}, "ground_state": {"method": "r²SCAN", "program": "dft", "energy_above_hull_meV_per_atom": 0, "magnetic_order": "none"}, "notes_on_the_results": {"notes": ["By Löwdin's projections, Fe's d orbitals hold 7.04 electrons. These counts move charge from anions to cations, so they compare only between sites with like neighbours, and to about 0.03 electron."]}, "run_times": {"this_property": ["r²SCAN single point with electric field gradients (4 atoms, 9×9×9 k-mesh): 5 s on 4 vCPUs (AMD EPYC).", "r²SCAN single point (4 atoms, 9×9×9 k-mesh): 4 s on 4 vCPUs (AMD EPYC).", "Together these used 36 vCPU-seconds."]}}